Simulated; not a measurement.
{"formula": "La3HfBi5", "space_group": "P6_3/mcm", "property": "relaxed structure and formation energy", "method": {"name": "r²SCAN+rVV10", "program": "dft", "known_error": "On compounds with a large volume per atom in our tests, it missed measured formation enthalpies by 0.06 eV per atom and volumes by 1.7% on average. Its competing phases and elements may have used one too. Put on one zero, their energies agreed within 0.13 meV per atom in nine of ten, but about one magnetic run in fifty ended in another state."}, "notes": ["A learned potential took the relaxation's first steps, and DFT finished it. No distortion of lower symmetry was looked for, except any that an order of spins or orbitals brings, so the crystal may be unstable against one.", "The hull is built from a list of measured and predicted phases of these elements, in the same method. Most of those were relaxed by a learned potential and then loosely by DFT, which in a few left the potential's cell as it was.", "In our tests the cohesive energies of 22 transition metals missed by 0.4 eV per atom on average, and a compound carries its elements' errors in proportion.", "Without spin–orbit coupling, which lowers free atoms of Tl, Pb, Bi and Po, the cohesive energy is too high.", "The states at the Fermi level are averaged over about 0.1 eV.", "A label such as Bi1 counts that element's sites, in the structure's order.", "The formation energy is relative to double hcp La, hcp Hf and rhombohedral Bi.", "Our list of phases has no other structure of this formula, so none was compared."], "values": {"formation_energy_eV_per_atom": -0.991, "energy_above_hull_meV_per_atom": 0, "cohesive_energy_eV_per_atom": 4.56, "band_gap_eV": 0.0, "states_at_fermi_level_per_eV_per_atom": 0.34, "unenhanced_sommerfeld_coefficient_mJ_per_K2_per_mol_of_atoms": 0.79, "density_g_per_cm3": 10.04, "volume_Å3_per_atom": 30.14, "magnetic_order": "none", "formation_energy_with_spin_orbit_eV_per_atom": -0.999, "band_gap_with_spin_orbit_eV": 0.0, "states_at_fermi_level_with_spin_orbit_per_eV_per_atom": 0.37, "dimensions_of_bonding": 3, "is_polar": false, "nearest_neighbours_Å": {"Hf–Bi": 3.01, "Bi–Bi": 3.25, "La–Bi": 3.31}, "neighbours": {"La": "9 Bi (2 at 3.31, 6 at 3.47 and 1 at 3.54 Å) and 2 La at 4.00 Å", "Hf": "6 Bi at 3.01 Å and 2 Hf at 3.25 Å", "Bi1": "2 Bi at 3.25 Å and 6 La at 3.47 Å", "Bi2": "2 Hf at 3.01 Å and 5 La (2 at 3.31, 2 at 3.47 and 1 at 3.54 Å)"}, "lowest_mixture_of_other_formulas": [{"formula": "LaBi", "space_group": "Fm-3m", "share_of_atoms": 0.667, "formation_energy_eV_per_atom": -1.305, "structure_is_from": "the Materials Project"}, {"formula": "HfBi2", "space_group": "I4/mcm", "share_of_atoms": 0.333, "formation_energy_eV_per_atom": -0.211, "structure_is_from": "Alexandria"}], "energy_above_that_mixture_meV_per_atom": -50}, "measured": ["Measured at 293 K: a = 9.751 Å and c = 6.509 Å (Murakami et al., Inorganic Chemistry, 2017; COD 4345659). The relaxed volume is 1.2% larger. In the measured cell, the relaxed fractional coordinates put every atom within 0.02 Å of its measured place.", "Measured: volume 29.77 Å³/atom (293 K, diffraction)."], "structure": {"cell": {"a": 9.812, "c": 6.507}, "sites": [["La", "6g", 0.3811, 0, 0.25], ["Hf", "2b", 0, 0, 0], ["Bi", "4d", "1/3", "2/3", 0], ["Bi", "6g", 0.7416, 0, 0.25]], "relaxed_in": "r²SCAN+rVV10", "before_relaxation": {"source": "a measured one from the Crystallography Open Database", "space_group": "P6_3/mcm", "cell": {"a": 9.751, "c": 6.509}, "sites": [["La", "6g", 0.3825, 0, 0.25], ["Hf", "2b", 0, 0, 0], ["Bi", "4d", "1/3", "2/3", 0], ["Bi", "6g", 0.7399, 0, 0.25]]}}, "notes_on_the_results": {"notes": ["The values with spin–orbit coupling rest on a further run, with no atom moved. All the others leave it out. The coupling's change in the states at the Fermi level is only rough, above all near a band's edge, since its tetrahedra aren't corrected for the bands' curvature.", "The relaxed crystal is itself among the listed phases, and the Materials Project or the COD lists a sample in its space group.", "No lower state came from starting with parallel or opposed spins."]}, "run_times": {"relaxation_and_ground_state": ["r²SCAN+rVV10 single point, 2 runs (18 atoms): 21 s (96 k-points, light settings) and 35 s (36 k-points, spin-polarised) on 4 vCPUs (AMD EPYC).", "r²SCAN+rVV10 single point, 7 runs: from 12 s (18 atoms, 200 k-points) to 33 s (36 atoms, 48 k-points, spin-polarised, light settings) on 16 vCPUs (AMD EPYC), summing to 2.3 min.", "r²SCAN+rVV10 relaxation, 2 runs (18 atoms): 19 s (96 k-points, 6 steps) and 22 s (200 k-points, 4 steps) on 16 vCPUs (AMD EPYC).", "r²SCAN+rVV10 single point with band energies (18 atoms, 96 k-points, bands at 68 k-points): 30 s on 16 vCPUs (AMD EPYC).", "r²SCAN+rVV10 single point with density of states (18 atoms, 45 k-points, 360-point k-mesh for the density of states): 14 s on 16 vCPUs (AMD EPYC).", "r²SCAN+rVV10+SOC single point with density of states (18 atoms, 45 k-points, 360-point k-mesh for the density of states): 52 s on 16 vCPUs (AMD EPYC).", "Together these used 77 vCPU-minutes."]}}